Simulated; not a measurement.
{"step": "Rh(CH2CHCH2)(CO)2* + H* → Rh(CO)2* + CH3CHCH2*", "face": "Rh(100)", "about": "Part of a network of reactions for the thermal atomic layer deposition of Rh on itself. The slab was cut from the crystal at rev-vdW-DF2's lattice (a = 3.811 Å), and is 7.6 Å thick, with its lowest 60% of atoms held. In rev-vdW-DF2 its surface energy is 14% above that of the lowest face that was tried, (111). In rev-vdW-DF2's tests of this slab with Cl, CO and an adatom, a finer k-mesh than the energies' moved an energy of adsorption by up to 0.01 eV (0.6%), a wider cell (where the site was the same) by 0.007 eV (0.4%), and more held layers by 0.02 eV (1.1%), where the percentages are of those energies' mean size.", "method": "Plane-wave PAW DFT in our DFT code. rev-vdW-DF2 made the structures and vibrations, from starts that learned potentials proposed, and r²SCAN+rVV10, optB88-vdW and RPBE are single points on those structures. optB88-vdW is close kin to rev-vdW-DF2, so their agreement shows little, and RPBE has no dispersion, so it binds large fragments too weakly. A star marks what is adsorbed. Each fragment is alone in its cell on a clean face, where a film that grows is crowded and rough. Energies are electronic, with no zero-point energy unless they say so. The slab is Rh80, with its lowest 48 atoms held, in a cell of 1.16 nm² by 25 Å, with a dipole correction. Its k-mesh is 2×2 shifted for structures and 3×3 for energies, which are extrapolated from a Gaussian smearing of 0.2 eV. Each energy had a search for lower electronic states. rev-vdW-DF2's also tested for a magnet, and the other methods have spin only where it found one. Wavenumbers are with the slab held still, so by the reduced mass the stretch of a bond to one of its atoms is too low, by up to about half where that atom is much the lighter. Reactants and products are each at their lowest found, and apart, from runs that aren't among those timed here. For a metal complex that any cycle doses, a whole silane, H2, O2, O3 and N2O, that is only among the forms in which it lands from the gas. Atoms count as bonded within 1.22 times the sum of their covalent radii plus 0.1 Å, and hollows of different stacking aren't told apart.", "search": "The learned potential PET-MAD began 32 scans, and refined the lowest, which it also tried at 24 other places. Another learned potential climbed from 32 copies of the lowest tops. DFT tried 3 of the lowest paths, and a lower one may exist. Moves between sites and conformers are taken to be faster than the step. One calculator jumped between all these structures, which is the likely cause of any warning on its trajectory's energy.", "known_errors": ["Against 15 barriers of small molecules on Ru, Rh, Ir and NiAl, derived from measurements (three are those of functionals that match molecular beams, one of them RPBE), the mean absolute error was 0.41 eV (46% of the mean size) in rev-vdW-DF2, 0.50 (55%) in r²SCAN+rVV10, 0.35 (39%) in optB88-vdW and 0.16 (18%) in RPBE. On average rev-vdW-DF2 put the 7 from the gas 0.56 eV (77%) too low, the 5 splittings on the surface 0.29 eV (31%) too low and the 3 recombinations 0.28 eV (22%) too high. In rev-vdW-DF2, 29 differences between them of over 0.2 eV (0.87 on average) were 58% off, and 86% had the right sign. So rev-vdW-DF2 missed our pass mark (0.2 eV and 25%, with differences under 50% off and 85% right in sign). RPBE met it. Trends between faces are barely tested. No measured case had a halogen, a precursor or a large ligand, or was on Mo or a silicide.", "In all 26 whole reactions that were checked against tabulated enthalpies (of metal halides, carbonyls and RuO₄), all four methods put the way from the gaseous precursor to the film too far uphill, by a mean 1.6 to 1.9 eV a molecule (47% to 57% of the mean size). Their spread doesn't show this error, and how it's shared among the steps is unknown.", "A random 162 steps were searched again on PET-MAD alone, about three times as hard and from another seed. In rev-vdW-DF2 its top was over 0.1 eV lower (about 14% of a typical barrier) in 24, and that much higher in 11. Only 10 of the lower ones were converged saddles that lead to the products, and those were at most 0.5 eV lower.", "As a test of the program alone, VASP made r²SCAN+rVV10 single points on the same structures for 1099 steps of smaller fragments without spin. Its barriers differed from our DFT code's by a mean 0.004 eV (0.6% of their mean size), and by at most 0.03."], "outcome": "The top is a saddle that was converged on DFT's forces, with a negative curvature along its mode. DFT relaxations from its two sides gave the structures before and after it. Those could stop at 0.05 eV/Å, so either may be a shelf and no true minimum. It's the highest point of a path of several stages, not all of which DFT followed.", "top_above_the_reactants_eV": {"r²SCAN+rVV10": 0.91, "optB88-vdW": 0.75, "RPBE": 0.69}, "reaction_energy_eV": {"rev-vdW-DF2": 0.05, "r²SCAN+rVV10": 0.16, "optB88-vdW": -0.1, "RPBE": -0.25, "range": "0.41 eV, 293% of their mean size (0.26 eV without RPBE)", "signs": "differ"}, "rates": {"about": "By transition-state theory, at kT/h over the highest in free energy of the top and the two sides, with no tunnelling, diffusion or count of equivalent paths. Where two fragments meet, a constant is per site, and is to be multiplied by both coverages. The adsorbate's atoms vibrate harmonically on a rigid slab, with imaginary modes and those under 50 cm⁻¹ raised to that, which understates the entropy of what is loosely bound.", "°C": [200, 300, 400], "forward": {"rev-vdW-DF2_zero_point_change_to_the_top_eV": -0.01, "rev-vdW-DF2_prefactor_over_the_top_at_300_°C_per_s": "2.5e+13", "log10_rate_constant_per_s": {"rev-vdW-DF2": [5.1, 6.6, 7.6], "r²SCAN+rVV10": [3.8, 5.5, 6.7], "optB88-vdW": [5.5, 6.9, 7.9], "RPBE": [6.2, 7.5, 8.4], "range": [2.4, 2.0, 1.7], "range_without_RPBE": [1.7, 1.4, 1.2]}}, "backward": {"rev-vdW-DF2_zero_point_change_to_the_top_eV": -0.14, "rev-vdW-DF2_prefactor_over_the_top_at_300_°C_per_s": "1.9e+12", "log10_rate_constant_per_s": {"rev-vdW-DF2": [5.9, 7.0, 7.8], "r²SCAN+rVV10": [5.8, 7.0, 7.8], "optB88-vdW": [4.7, 6.1, 7.0], "RPBE": [3.8, 5.3, 6.3], "range": [2.1, 1.7, 1.5], "range_without_RPBE": [1.2, 0.9, 0.8]}}}, "in_rev-vdW-DF2": {"apart": {"Rh(CH2CHCH2)(CO)2*": "Rh to 4 Rh; C to 2 Rh (×2); H to 1 Rh; C to 1 Rh", "H*": "H to 2 Rh", "Rh(CO)2*": "Rh to 4 Rh; C to 1 Rh (×2)", "CH3CHCH2*": "C to 1 Rh (×2)"}, "along_the_path": {"before": {"eV_against_the_top_on_the_structures_mesh": -0.67, "parting_Rh1–C7_Å": 2.46, "forming_C2–H14_Å": 3.07, "bonded": "Rh to 4 Rh; C to 1 Rh (×4); H to 2 Rh"}, "top": {"eV_against_the_top_on_the_structures_mesh": 0.0, "parting_Rh1–C7_Å": 2.51, "forming_C2–H14_Å": 1.48, "bonded": "Rh to 4 Rh; C to 1 Rh (×4); H to 1 Rh"}, "after": {"eV_against_the_top_on_the_structures_mesh": -0.36, "parting_Rh1–C7_Å": 2.49, "forming_C2–H14_Å": 1.1, "bonded": "Rh to 4 Rh; C to 1 Rh (×3)"}}, "at_the_top": {"bonds_to_the_slab_Å": {"Rh1–Rh(s)": [2.62, 2.67, 2.68, 2.71], "C2–Rh(s)": [2.28], "C5–Rh(s)": [2.13], "C7–Rh(s)": [2.13], "C10–Rh(s)": [1.97], "H14–Rh(s)": [1.67]}, "own_bonds_Å": {"C2–C5": 1.49, "Rh1–C7": 2.51, "C5–C7": 1.48, "Rh1–H9": 1.93, "C7–H9": 1.15, "Rh1–C10": 2.06, "C10–O11": 1.18, "Rh1–C12": 1.86, "C12–O13": 1.16}, "bader_charge_e": -0.28, "bader_charges_e": {"Rh1": 0.26, "C2": -0.12, "C5": -0.07, "C7": -0.15, "C10": 0.84, "O11": -1.09, "C12": 0.94, "O13": -1.11}, "work_function_eV": {"clean": 5.37, "with_it": 5.16}, "d_band_centre_of_the_bonded_atoms_when_clean_eV": -1.69, "largest_move_of_a_slab_atom_Å": 0.16, "wavenumbers_cm-1": "917i 25 51 54 95 107 129 135 145 185 205 323 340 361 364 379 399 420 435 448 476 574 637 742 819 902 991 1059 1104 1129 1207 1286 1316 1376 1733 1818 1975 2377 2940 2944 2986 3000", "structure_Å": "Rh1 0.00 0.00 1.87; C2 0.46 3.97 2.24; H3 1.16 3.15 2.46; H4 0.56 4.76 3.00; C5 -0.96 3.55 2.05; H6 -1.69 4.23 2.51; C7 -1.32 2.12 2.12; H8 -2.34 1.95 2.50; H9 -0.60 1.57 2.83; C10 -1.59 -1.30 2.09; O11 -2.15 -1.69 3.04; C12 1.21 -0.80 3.03; O13 1.95 -1.32 3.75; H14 1.00 5.06 1.40; Rh(s) -1.52 -1.41 0.12; Rh(s) -1.45 1.41 0.12; Rh(s) 1.27 -1.36 0.03; Rh(s) 1.29 1.36 -0.03; Rh(s) 1.25 4.04 0.10; Rh(s) -1.44 4.03 0.03"}}, "run_times": ["a search for a fragment's poses with the learned potential PET-MAD (93 atoms): 1,747 s on 16 vCPUs (AMD EPYC).", "a search for a step's saddles with the learned potential PET-MAD (94 atoms): 2,980 s on 16 vCPUs (AMD EPYC).", "rev-vdW-DF2 search for a saddle and its ends in our DFT code, with the learned potential PET-MAD choosing the steps, 2 runs (94 atoms): 1,498 to 1,992 s each on 16 vCPUs (Intel Xeon).", "rev-vdW-DF2 relaxation of a slab in our DFT code (80 atoms): 67 s on 16 vCPUs (Intel Xeon).", "rev-vdW-DF2 single point on a slab in our DFT code, with a search for lower electronic states, 3 runs (80 to 94 atoms): 36 to 912 s each on 16 vCPUs (AMD EPYC, Intel Xeon).", "r²SCAN+rVV10 single point on a slab in our DFT code, with a search for lower electronic states, 2 runs (80 to 94 atoms): 157 to 281 s each on 16 vCPUs (AMD EPYC, Intel Xeon).", "optB88-vdW single point on a slab in our DFT code, with a search for lower electronic states, 2 runs (80 to 94 atoms): 95 to 129 s each on 16 vCPUs (Intel Xeon).", "RPBE single point on a slab in our DFT code, with a search for lower electronic states, 2 runs (80 to 94 atoms): 66 to 153 s each on 16 vCPUs (Intel Xeon).", "searches for saddles and their ends with a learned potential, and not DFT (94 atoms): 26 s on one shared H100.", "rev-vdW-DF2 force constants of an adsorbate by finite differences in our DFT code, 3 runs (94 atoms): 594 to 1,852 s each on 16 vCPUs (AMD EPYC, Intel Xeon)."]}